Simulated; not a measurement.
{"formula": "Zn4TeSe3", "space_group": "P-43m", "property": "band gap under pressure", "method": {"name": "r²SCAN+rVV10, from cells of slightly less and more volume with the shape and atoms relaxed, at 0 K", "program": "dft", "known_error": "In our tests of r²SCAN on nine mostly stiff crystals without moments, the gap's dE/d ln V was on average 1.0 eV from the measured one and its dE/dP 7 meV per GPa, though a soft crystal's error per GPa can be many times that."}, "notes": ["The slopes leave out spin–orbit coupling, which can change them.", "The remaining notes are on the crystal's structure and ground state.", "The gap in r²SCAN+rVV10 is typically 20 to 30% too narrow, by our tests.", "With spin–orbit coupling a gap in r²SCAN+rVV10 is usually too narrow, so it needn't be nearer the real one than the gap without."], "structure": {"cell": {"a": 5.754}, "sites": [["Zn", "4e", 0.2591, 0.2591, 0.2591], ["Te", "1a", 0, 0, 0], ["Se", "3c", 0, 0.5, 0.5]], "relaxed_in": "r²SCAN+rVV10", "starting_structure": "an ordered model of a disordered alloy, made by putting other elements into a structure from the Materials Project or the Crystallography Open Database and relaxing it with the learned potential PET-OMat"}, "values": {"gap_slope_with_pressure_meV_per_GPa": 43.7, "gap_slope_with_log_volume_eV": -2.76, "least_direct_gap_slope_with_log_volume_eV": -2.76, "hydrostatic_bulk_modulus_GPa": 63.1}, "ground_state": {"method": "r²SCAN+rVV10", "program": "dft", "energy_above_hull_meV_per_atom": 20, "band_gap_eV": 1.57, "band_gap_with_spin_orbit_eV": 1.4, "magnetic_order": "none"}, "notes_on_the_results": {"notes": ["With 2% less and more volume (steps of 0.02 in ln V), and the shape and atoms relaxed, the pressure changes by +1.32 and −1.21 GPa, which is a bulk modulus of 63.1 GPa.", "The r²SCAN+rVV10 gap changes by +53 meV when squeezed and by −58 meV when stretched, so dE/d ln V is −2.76 eV and dE/dP is 43.7 meV per GPa.", "The gap stays direct, so the least direct gap has nearly the same slope."]}, "run_times": {"this_property": ["r²SCAN+rVV10 relaxation in a fixed cell, 3 runs (8 atoms, 256 k-points): from 13 s (1 step) to 19 s (2 steps) on 4 vCPUs (Intel Xeon), summing to 50 s.", "r²SCAN+rVV10 single point with band energies, 3 runs (8 atoms, 54 k-points, bands at 26 k-points): 7 to 12 s each on 4 vCPUs, summing to 29 s.", "Together these used 5.3 vCPU-minutes."]}}